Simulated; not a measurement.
{"formula": "LaCuZn2", "space_group": "Cmcm", "property": "surface energy and work function", "of": {"face": "(0 0 1)", "terminations": ["LaCu, with Zn at 1.33 Å beneath it as cut", "Zn, with Zn at 0.86 Å beneath it as cut"]}, "method": {"name": "r²SCAN on a slab", "program": "dft", "known_error": "In our r²SCAN tests, work functions were 0.2 eV too low on average and up to 0.7 (37 faces of 16 crystals), and five elements' mean surface energies within 21% of measurement; compounds' are untested."}, "notes": ["The surface stress is rough: in our test on one face of a metal, it went from 0.8 to 1.9 N/m with the mesh and the thickness.", "The cut breaks 23.2 La–Zn (3.08 to 3.33 Å), 13.9 Cu–Zn (2.59 to 2.67 Å), 4.6 La–La (3.80 Å) and 4.6 Zn–Zn (2.66 Å) bonds per nm², for the two new faces together.", "The slab's two sides differ, so its energy and stress are their means, and any pair of numbers is in the order of the terminations.", "The slab is bare and stoichiometric. A learned potential (PET-OMat) chose its cut and starting positions, from which r²SCAN relaxed it, with its middle held. A reconstruction may have been missed, and no other thickness was tried."], "values": {"mean_surface_energy_J_per_m2": 1.18, "work_function_eV": [2.48, 4.31], "mean_tensile_surface_stress_averaged_over_directions_N_per_m": 0.0, "outer_atoms_move_out_from_slab_middle_A": [{"La": -0.03, "Cu": -0.53}, {"Zn": -0.18}]}, "structure": {"cell": {"a": 4.403, "b": 9.796, "c": 7.039}, "sites": [["La", "4c", 0, 0.0733, 0.25], ["Cu", "4c", 0, 0.784, 0.25], ["Zn", "8f", 0, 0.3573, 0.0608]], "relaxed_in": "r²SCAN", "starting_structure": "a calculated one from the Alexandria database", "slab": {"atoms": 16, "thickness_A": 14.1, "surface_cell": {"a": 4.4, "b": 5.37, "gamma": 65.8}}}, "ground_state": {"method": "r²SCAN", "program": "dft", "energy_above_hull_meV_per_atom": 21, "magnetic_order": "none"}, "notes_on_the_results": {"notes": ["Another cut of this face gives 1.16 J/m², as the mean of its two sides.", "Another cut of this face gives 1.24 J/m²."]}, "run_times": {"this_property": ["The learned potential PET-OMat, first guess at the structure, which DFT may not use (8 atoms): 13 s on 4 vCPUs (AMD EPYC).", "The learned potential PET-OMat, screening and relaxations of candidate slabs, 3 runs (at most 112 atoms): from 32 s (1 face) to 3.3 min (13 faces) on 16 vCPUs, summing to 4.5 min.", "r²SCAN relaxation in a fixed cell, 5 runs (cell with vacuum): from 20 s (16 atoms, 81 k-points, 5 steps) to 63 s (32 atoms, 36 k-points, 5 steps) on 16 vCPUs, summing to 3.6 min.", "r²SCAN single point, 9 runs: from 12 s (8 atoms, 1,690 k-points) to 63 s (32 atoms, 78 k-points, cell with vacuum) on 16 vCPUs, summing to 4.7 min.", "Together these used 3.4 vCPU-hours.", "These runs were for 5 cuts of its faces together."]}}